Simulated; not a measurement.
{"series": "O adatoms on metals' fcc (100) faces", "what_changes": "the substrate's metal", "about": "These values are gathered from the members' own records, and the series may have further members that aren't given here. A pair of members is compared in the methods that have both. The methods disagree on it if two put it in opposite orders, each by more than any stated margin, and it's otherwise too close to tell if one is within that margin. Signs are counted likewise. A percentage is null where the mean size is within the margin. Agreement between methods doesn't show that they're right.", "quantities": [{"quantity": "adsorption energy, in eV", "methods_and_checks": ["Plane-wave PAW in the DFT code. Sites and paths were searched on a learned potential that was corrected to each member's first method, and were converged in every semilocal one, while any hybrid's values are single points. An adsorption energy is from the clean slab and the free atom, and is negative where the atom binds. Against 26 measured adsorption energies of metal atoms, nearly all on metals, r²SCAN+rVV10's median error is 26% (0.53 eV; always guessing the measured median gives 15%), and it binds too strongly in 21. That misses our mark of 10%."], "members": [{"member": "Al(100)", "note": "Its own record lists a doubt, and the adatom is only metastable on the surface.", "r²SCAN+rVV10": -6.847, "PBEsol": -7.305, "RPBE": -6.455}, {"member": "fcc Co(100)", "RPBE": -5.414, "r²SCAN+rVV10": -6.004}, {"member": "Ni(100)", "RPBE": -5.202, "r²SCAN+rVV10": -5.891}, {"member": "Cu(100)", "r²SCAN+rVV10": -5.137, "PBEsol": -5.5, "RPBE": -4.502}, {"member": "Rh(100)", "note": "Its own record lists a doubt.", "r²SCAN+rVV10": -5.151, "PBEsol": -5.639, "RPBE": -4.576}, {"member": "Pd(100)", "note": "Its own record lists a doubt.", "PBEsol": -4.823, "r²SCAN+rVV10": -4.193, "RPBE": -3.741}, {"member": "Ag(100)", "r²SCAN+rVV10": -3.84, "PBEsol": -4.197, "RPBE": -3.347}, {"member": "Ir(100)", "r²SCAN+rVV10": -4.965, "PBEsol": -5.513, "RPBE": -4.607}, {"member": "Pt(100)", "r²SCAN+rVV10": -4.268, "PBEsol": -4.829, "RPBE": -3.927}, {"member": "Au(100)", "r²SCAN+rVV10": -2.841, "PBEsol": -3.424, "RPBE": -2.565}], "agreement": {"margin": 0.02, "all methods": {"on_each_member's_sign": {"agree": 10, "disagree": 0}, "on_each_pair's_order": {"agree": 41, "disagree": 2, "too_close_to_tell": 2}}, "RPBE against r²SCAN+rVV10": {"on_each_member's_sign": {"agree": 10, "disagree": 0}, "on_each_pair's_order": {"agree": 42, "disagree": 2, "too_close_to_tell": 1}, "mean_difference": 0.48, "mean_absolute_difference_as_percent_of_the_mean_size": 9.8, "mean_absolute_difference_in_changes_between_members_as_percent_of_their_mean_size": 12.0}, "PBEsol against r²SCAN+rVV10": {"on_each_member's_sign": {"agree": 8, "disagree": 0}, "on_each_pair's_order": {"agree": 25, "disagree": 0, "too_close_to_tell": 3}, "mean_difference": -0.499, "mean_absolute_difference_as_percent_of_the_mean_size": 10.7, "mean_absolute_difference_in_changes_between_members_as_percent_of_their_mean_size": 8.9}}}, {"quantity": "barrier for hopping, in the easiest direction, in eV", "methods_and_checks": ["Plane-wave PAW in the DFT code. Sites and paths were searched on a learned potential that was corrected to each member's first method, and were converged in every semilocal one, while any hybrid's values are single points. A barrier for hopping is the highest saddle on the lowest route that was found from the adatom's lowest site to a copy of it, less that site's energy. On flat faces, mostly of metals, r²SCAN+rVV10's barriers have a median error of 26% against 87 measurements, which misses our mark of 20%."], "members": [{"member": "fcc Co(100)", "RPBE": 0.555, "r²SCAN+rVV10": 0.915}, {"member": "Ni(100)", "RPBE": 0.569, "r²SCAN+rVV10": 0.806}, {"member": "Cu(100)", "PBEsol": 0.831}, {"member": "Rh(100)", "note": "Its own record lists a doubt.", "r²SCAN+rVV10": 0.256, "PBEsol": 0.228, "RPBE": 0.077}, {"member": "Pd(100)", "note": "Its own record lists a doubt.", "PBEsol": 0.272, "r²SCAN+rVV10": 0.299, "RPBE": 0.126}, {"member": "Ag(100)", "r²SCAN+rVV10": 0.906, "PBEsol": 0.745, "RPBE": 0.637}, {"member": "Ir(100)", "r²SCAN+rVV10": 0.31, "PBEsol": 0.316, "RPBE": 0.406}, {"member": "Pt(100)", "r²SCAN+rVV10": 0.281, "PBEsol": 0.284, "RPBE": 0.331}, {"member": "Au(100)", "r²SCAN+rVV10": 0.065, "PBEsol": 0.052, "RPBE": 0.065}], "agreement": {"margin": 0.02, "r²SCAN+rVV10 against RPBE": {"on_each_member's_sign": {"agree": 8, "disagree": 0}, "on_each_pair's_order": {"agree": 23, "disagree": 0, "too_close_to_tell": 5}, "mean_difference": 0.134, "mean_absolute_difference_as_percent_of_the_mean_size": 49.3, "mean_absolute_difference_in_changes_between_members_as_percent_of_their_mean_size": 70.3}, "PBEsol against RPBE": {"on_each_member's_sign": {"agree": 6, "disagree": 0}, "on_each_pair's_order": {"agree": 13, "disagree": 0, "too_close_to_tell": 2}, "mean_difference": 0.0425, "mean_absolute_difference_as_percent_of_the_mean_size": 33.8, "mean_absolute_difference_in_changes_between_members_as_percent_of_their_mean_size": 47.0}}}]}